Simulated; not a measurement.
{"formula": "MnAu4Al2", "space_group": "I4/mmm", "property": "Bader charges", "method": {"name": "r²SCAN, with Bader's analysis of the density", "program": "our DFT code", "known_error": "In our tests on over 100 crystals, our DFT code's and VASP's mean charges of an element differed by 0.01 e in the median, and by about 0.3 e at most, in perchlorates, where our DFT code's match a calculation with all the electrons."}, "notes": ["A Bader charge is not an oxidation state: in a salt it's usually smaller, and in an alloy it also counts how the atoms share the space.", "Our own script averages the atoms' charges, and gives any maximum of the density on a bond between two like atoms of a non-metal or metalloid to those atoms.", "Electrons between the atoms, as in an electride, count as an atom's unless the density has a maximum there.", "The values leave out spin–orbit coupling.", "The remaining notes are on the crystal's structure and ground state.", "r²SCAN can give a metal moments that are too large, or that the real one lacks, and can choose the wrong order."], "structure": {"cell": {"a": 6.269, "c": 6.197}, "sites": [["Mn", "2a", 0, 0, 0], ["Au", "8f", 0.25, 0.25, 0.25], ["Al", "4c", 0, 0.5, 0]], "relaxed_in": "r²SCAN", "starting_structure": "a calculated one from the Alexandria database"}, "values": {"mean_charges_e": {"Mn": 0.99, "Au": -1.19, "Al": 1.89}, "mean_basin_volumes_Å3": {"Mn": 10.7, "Au": 24.4, "Al": 6.7}}, "ground_state": {"method": "r²SCAN", "program": "our DFT code", "energy_above_hull_meV_per_atom": 51, "magnetic_order": "antiferromagnetic"}, "run_times": {"this_property": ["Our DFT code, r²SCAN single point with Bader charges (14 atoms, 360 k-points, spin-polarised): 25 s on 16 vCPUs (AMD EPYC)."]}}